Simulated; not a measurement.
{"formula": "Ca2(PO4)Br", "space_group": "Pbcm", "property": "refractive index and optical absorption", "method": {"name": "r²SCAN by independent particles, moved to HSE06's gap, without excitons, local fields, phonons or spin–orbit coupling", "program": "dft", "known_error": "In our tests on 54 crystals with direct gaps over 1.2 eV, it missed the refractive index measured below the gap by 3% on average, while Abbe numbers were about a quarter too high, and absorption near the edge was often only half the measured."}, "notes": ["The remaining notes are on the crystal's structure and ground state.", "The gap in r²SCAN is typically 20 to 30% too narrow, by our tests."], "values": {"refractive_index_at_long_wavelengths": 1.76, "electronic_permittivity": 3.11, "refractive_index_at_589_nm": 1.78, "refractive_index_at_589_nm_by_polarisation": {"along a": 1.8, "along b": 1.78, "along c": 1.78}, "birefringence_at_long_wavelengths": 0.019, "birefringence_at_589_nm": 0.019, "abbe_number": 51, "onset_of_direct_absorption_at_1_per_μm_eV": 6.0, "onset_above_band_gap_eV": 0.09, "onset_of_direct_absorption_at_10_per_μm_eV": 7.22, "direct_absorption_at_589_nm_per_μm": 0, "efficiency_of_an_ideal_solar_cell_0.5_μm_thick_by_direct_absorption_percent": 0.0}, "structure": {"cell": {"a": 6.126, "b": 7.058, "c": 10.965}, "sites": [["Ca", "4c", 0.126, 0.25, 0], ["Ca", "4d", 0.3915, 0.5274, 0.25], ["P", "4c", 0.6272, 0.25, 0], ["O", "8e", 0.2255, 0.5773, 0.0222], ["O", "8e", 0.4759, 0.2319, 0.6135], ["Br", "4d", 0.0345, 0.8467, 0.25]], "relaxed_in": "r²SCAN", "starting_structure": "a guess, made by putting other elements into another crystal's structure, and relaxing or resizing it with learned potentials"}, "ground_state": {"method": "r²SCAN", "program": "dft", "energy_above_hull_meV_per_atom": 0, "magnetic_order": "none"}, "notes_on_the_results": {"notes": ["Every transition is moved up by 0.66 eV, which makes the least direct gap 5.91 eV, as in HSE06. That is also its band gap.", "The transition across r²SCAN's least direct gap, at Γ, is forbidden or nearly so: its Kane energy 2|p|²/m is under 0.01 eV. The first transition at that point whose mean Kane energy is 1 eV or more lies 0.05 eV higher.", "Some polarisation reaches 1 per μm at 5.96 eV, and at 6.98 eV all of them do, a spread of 1.03 eV. By axis, it is first reached at 6.98 eV along a, 5.96 eV along b and 6.70 eV along c.", "Up to 13 eV, the mean ε₂, smoothed by 0.1 eV, has a peak of 5.8 at 8.7 eV.", "The onsets share the error of HSE06's gap. In our tests on crystals other than halides to which it gave 4 to 6 eV, HSE06 missed 14 measured band gaps by 0.4 eV on average, nearly always too narrow, and 28 edges of absorption by as much, either way."]}, "run_times": {"this_property": ["HSE06 single point with band energies (32 atoms, 18 k-points, bands at 2 k-points): 49 s on 16 vCPUs (Intel Xeon).", "r²SCAN single point with independent-particle optics (32 atoms, 36 k-points, 18-point k-mesh for the optics, 252 bands, k·p interpolation between the k-points): 3.3 min on 4 vCPUs (Intel Xeon).", "r²SCAN single point with independent-particle optics (32 atoms, 36 k-points, 1 k-point for the optics, 102 empty bands): 65 s on 4 vCPUs (Intel Xeon).", "Together these used 31 vCPU-minutes."]}}